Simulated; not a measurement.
{"formula": "Ba3Ga2SnSi", "space_group": "Imm2", "property": "electric field gradients and quadrupole couplings", "method": {"name": "r²SCAN", "program": "dft", "known_error": "In our tests on 74 crystals, 83 quadrupole couplings of various elements lay typically 10% from the measured ones, and within 25% four times in five, though small ones can be far off."}, "notes": ["The gradients are for atoms at rest. Vzz is the tensor's principal value of largest size. A coupling is the size of eQVzz/h, for the isotope's tabulated quadrupole moment Q (Stone, IAEA, INDC(NDS)-0833, 2021). A site's number counts its element's sites in the structure's order.", "Spin–orbit coupling is left out, which can move the gradients at and beside Sn. In our tests it moved some heavy elements' by next to nothing, and Bi's in Bi₂Se₃ by over half.", "At Ba1, Ba2, Ba3, Sn and Si, a coarser mesh of k-points may change the gradient by up to a quarter, or by 0.04 × 10²¹ V/m² where it is small."], "values": {"sites": {"Ba1": {"Vzz_1e21_V_per_m2": 2.4, "asymmetry": 0.58, "isotope": "137Ba", "quadrupole_coupling_size_MHz": 13.7, "highest_NQR_line_MHz": 7.22}, "Ba2": {"Vzz_1e21_V_per_m2": 0.94, "asymmetry": 0.21, "isotope": "137Ba", "quadrupole_coupling_size_MHz": 5.35, "highest_NQR_line_MHz": 2.69}, "Ba3": {"Vzz_1e21_V_per_m2": 4.23, "asymmetry": 0.08, "isotope": "137Ba", "quadrupole_coupling_size_MHz": 24.1, "highest_NQR_line_MHz": 12.1}, "Ga1": {"Vzz_1e21_V_per_m2": -2.46, "asymmetry": 0.26, "Vzz_axis": "along c (towards a neighbouring Ga)", "isotope": "69Ga", "quadrupole_coupling_size_MHz": 10.2, "highest_NQR_line_MHz": 5.14}, "Ga2": {"Vzz_1e21_V_per_m2": -3.59, "asymmetry": 0.63, "Vzz_axis": "along c (towards a neighbouring Ga)", "isotope": "69Ga", "quadrupole_coupling_size_MHz": 14.8, "highest_NQR_line_MHz": 7.89}, "Sn": {"Vzz_1e21_V_per_m2": -8.31, "asymmetry": 0.8}, "Si": {"Vzz_1e21_V_per_m2": 2.67, "asymmetry": 0.77}}}, "structure": {"cell": {"a": 4.429, "b": 5.159, "c": 20.131}, "sites": [["Ba", "2a", 0, 0, 0], ["Ba", "2a", 0, 0, 0.3642], ["Ba", "2b", 0, 0.5, 0.6756], ["Ga", "2b", 0, 0.5, 0.1134], ["Ga", "2b", 0, 0.5, 0.2354], ["Sn", "2a", 0, 0, 0.8126], ["Si", "2a", 0, 0, 0.5467]], "relaxed_in": "r²SCAN", "starting_structure": "a calculated one from the Open Quantum Materials Database"}, "ground_state": {"method": "r²SCAN", "program": "dft", "energy_above_hull_meV_per_atom": 23, "magnetic_order": "none"}, "notes_on_the_results": {"notes": ["By Löwdin's projections, Ga1's p orbital along the axis of Vzz holds 0.75 electrons, and the two across it 0.74 each on average; Ga2's p orbital along the axis of Vzz holds 0.76 electrons, and the two across it 0.74 each on average. These counts move charge from anions to cations, so they compare only between sites with like neighbours, and to about 0.03 electron. In our tests an imbalance of under 0.2 electron followed the gradient poorly."]}, "run_times": {"this_property": ["r²SCAN single point with electric field gradients, 2 runs (7 atoms): 17 s (784 k-points) and 32 s (1,728 k-points) on 16 vCPUs (AMD EPYC).", "r²SCAN single point (7 atoms, 384 k-points): 49 s on 4 vCPUs (AMD EPYC).", "Together these used 16 vCPU-minutes."]}}